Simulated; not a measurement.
{"formula": "SrCF", "space_group": "C2/m", "property": "point defect", "of": {"defect": "F vacancy"}, "method": {"name": "DD-RSH-CAM supercell at one k-point, with the atoms held where r²SCAN left them after a search in PBEsol, and corrected for its size", "program": "VASP 6.6.1, with our DFT code for the band gap and the permittivities, and pydefect 0.10.1 for the correction", "known_error": "Seven anion vacancies' levels were 0.2 eV from measured ones on average."}, "notes": ["Charges from +3 to −1 were calculated, in a supercell of 48 atoms whose images lie 9.7 Å apart. There, at one mean-value k-point, away from Γ, VASP relaxed eleven defect structures with PBEsol, and then, with r²SCAN, the best at each charge that the defect held. A relaxation stops, often at its first step in the second functional, once it is predicted to gain under 4 meV more in the first or 8 meV in the second, and that gain is counted. One that runs out of steps may have up to 50 meV left. The size correction (after Kumagai and Oba) uses a static permittivity of 7.3 to 7.4 by axis.", "In our tests on seven alkali halides, DD-RSH-CAM's gap was within 0.45 eV of the measured one in five, and 0.8 and 1.3 eV too wide in the two fluorides. So this gap may be too wide, and levels may lie nearer one edge or both than is given.", "The remaining notes are on the crystal's structure and ground state.", "The gap in r²SCAN is typically 20 to 30% too narrow, by our tests."], "caution": "Some of these results are doubtful; see the notes after them.", "structure": {"cell": {"a": 7.198, "b": 4.097, "c": 7.235, "beta": 95.52}, "sites": [["Sr", "4i", 0.1469, 0, 0.2676], ["C", "4i", 0.453, 0, 0.0682], ["F", "4i", 0.1775, 0, 0.613]], "relaxed_in": "r²SCAN", "starting_structure": "a calculated one from the Alexandria database"}, "values": {"host_band_gap_eV": 7.07, "stable_charges": [1, 0], "further_charges_may_be_stable": true, "transition_levels": [{"charges": "+1/0", "above_valence_band_eV": 5.35, "below_conduction_band_eV": 1.72}]}, "ground_state": {"method": "r²SCAN", "program": "our DFT code", "energy_above_hull_meV_per_atom": 16, "magnetic_order": "none"}, "notes_on_the_results": {"notes": ["VASP then ran DD-RSH-CAM on three of the defect's structures and on the perfect cell, with the atoms held. Those are the states that were stable in r²SCAN or might become so, and the hybrid hasn't tested any other charge. The valence-band top is the perfect cell's highest level, moved by r²SCAN's step from its k-point to the true top, and the gap of 7.1 eV is DD-RSH-CAM's by our DFT code. DD-RSH-CAM's share of exact exchange falls from 100% at short range to 37% at long range, which is the inverse of the crystal's electronic permittivity, and is half way between at 0.3 Å.", "A charge of −1 isn't counted, since its last carriers may belong to the host, and stay near the defect only in so small a cell. But it may be a real state of the defect.", "As the Fermi level rises through the gap, the defect's charge seems to go from +1 to 0, then −1. (+1/0) lies 5.35 eV above the valence-band top and 1.72 eV below the conduction-band bottom. (0/−1) isn't settled, and came out 6.63 eV above the valence-band top and 0.44 eV below the conduction-band bottom.", "Counting from the valence-band top, the study from r²SCAN's energies, in HSE06's gap of 5.0 eV, has (+1/0) at 3.92 eV. That puts (+1/0) 1.10 eV below HSE06's conduction-band bottom.", "At a charge of +1, its 4 nearest Sr (at first 2.49 to 2.57 Å away) move about 0.2 Å outwards, and its 3 nearest F (at first 2.89 Å away) move about 0.25 Å inwards. At a charge of 0, with one unpaired electron and 65% of the atoms' spin on four Sr, its 4 nearest Sr (at first 2.49 to 2.57 Å away) move about 0.05 Å outwards, and its 3 nearest F (at first 2.89 Å away) move by under 0.05 Å on average. At a charge of −1, its 4 nearest Sr (at first 2.49 to 2.57 Å away) move about 0.05 Å outwards, and its 3 nearest F (at first 2.89 Å away) move by under 0.05 Å on average."]}, "run_times": {"this_property": ["Our DFT code, r²SCAN DFPT permittivity and Born charges with their ground state (6 atoms, 96 k-points, further k-points of its own for the field's response): 9 s on 16 vCPUs (AMD EPYC).", "Our DFT code, RPA@r²SCAN dielectric matrix at one q-point with its ground state (6 atoms, 4 k-points, 953 empty bands, 150 eV screening cutoff): 15 s on 16 vCPUs (Intel Xeon).", "Our DFT code, DD-RSH-CAM single point (6 atoms, 50 k-points): 23 s on 16 vCPUs (Intel Xeon).", "Our DFT code, DD-RSH-CAM's screened stand-in single point with band energies (6 atoms, 50 k-points, bands at 2 k-points): 29 s on 16 vCPUs (Intel Xeon).", "Our DFT code, r²SCAN single point (6 atoms, 96 k-points): 5 s on 4 vCPUs (AMD EPYC).", "Our DFT code, HSE06 single point with band energies (6 atoms, 50 k-points, bands at 2 k-points): 14 s on 16 vCPUs (AMD EPYC).", "Our DFT code, r²SCAN single point with band energies (6 atoms, 192 k-points, bands at 4 k-points): 7 s on 4 vCPUs (AMD EPYC).", "Our DFT code, r²SCAN DFPT Γ-point phonons, permittivity and Born charges with their ground state (6 atoms, 96 k-points, further k-points of its own for the field's response): 11 s on 16 vCPUs (AMD EPYC).", "pydefect, finite-size charge corrections, 12 runs: 2 to 3 s each on 4 vCPUs, summing to 31 s.", "Its runs, timed or not, include those on the perfect crystal, and the semilocal search for the defect's structures."]}}